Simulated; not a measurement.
{"formula": "Li2PbRh2O6", "space_group": "C2/m", "property": "spin–orbit splittings at the band edges", "method": {"name": "r²SCAN with spin–orbit coupling", "program": "dft", "known_error": "In our tests on 11 semiconductors with no atom heavier than tellurium, r²SCAN's split-off energies were typically 5% under the measured ones (in Carrier and Wei, arXiv:cond-mat/0403409), while its gaps are usually too narrow, and its spin splittings have had only one test against measurement (Sakano et al., arXiv:1205.3005)."}, "notes": ["The bands, and so the gap, were made self-consistent with spin–orbit coupling, with no atom moved.", "The crystal has an inversion, which with time reversal keeps every level twofold, so no band's spins are split.", "Coordinates of k are in the reciprocal axes of the conventional cell.", "The remaining notes are on the crystal's structure and ground state.", "In our tests on compounds of Rh, Ir, Pd, Pt or Au with oxygen or a halogen, the gap in r²SCAN was typically 30 to 50% narrower than HSE06's, which may itself be too wide."], "values": {"r²SCAN_gap_without_the_coupling_eV": 1.26, "r²SCAN_gap_with_the_coupling_eV": 1.26, "valence_top_at": "zone-boundary point k = (0, 1, 0)", "conduction_bottom_at": "Γ", "valence_spin_splitting_meV": 0, "valence_spin_splitting_coefficient_α_eV_Å": 0, "conduction_spin_splitting_meV": 0, "conduction_spin_splitting_coefficient_α_eV_Å": 0}, "structure": {"cell": {"a": 5.402, "b": 9.632, "c": 5.039, "beta": 101.73}, "sites": [["Li", "4g", 0, 0.2424, 0], ["Pb", "2c", 0, 0, 0.5], ["Rh", "4h", 0, 0.336, 0.5], ["O", "4i", 0.3151, 0, 0.2925], ["O", "8j", 0.2154, 0.1823, 0.7177]], "relaxed_in": "r²SCAN", "starting_structure": "a calculated one from the Alexandria database"}, "ground_state": {"method": "r²SCAN", "program": "dft", "energy_above_hull_meV_per_atom": 77, "magnetic_order": "none"}, "notes_on_the_results": {"notes": ["Without the coupling, neither edge is a threefold level that lies clear of the other bands, so no split-off energy is given."]}, "run_times": {"this_property": ["r²SCAN+SOC single point with band energies (11 atoms, 80 k-points, with a search for the band edges over many further k-points): 11 s on 16 vCPUs (Intel Xeon)."]}}